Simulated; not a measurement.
{"material": "amorphous Sn₅₅Ga₂₉Al₁₆ oxide", "nominal_atomic_percent": {"Al": 5.77, "Ga": 10.45, "O": 63.96, "Sn": 19.82}, "how_its_cells_were_made": "The learned potential PET-MAD-S 1.6 cooled 6 melts of about 99 atoms (starting temperature 3100 to 3800 K) at 69 to 85 K/ps, with its pressure corrected to DFT's, to 45% of their starting temperature, and then to 300 K in a few ps. VASP, in r²SCAN+rVV10 without spin, then relaxed each glass's atoms and volume at 0 K. Springs kept the hot anions from pairing. So fast a quench leaves more disorder than a real glass has, and the composition may really crystallise or unmix.", "cell": "Number 5 of 6. One cell's values scatter about the glass's.", "atoms_in_the_cell": {"Al": 5, "Ga": 11, "O": 64, "Sn": 20}, "structure": {"method": "A learned potential's quench, last relaxed in r²SCAN+rVV10 by our DFT code.", "cubic_cell_side_angstrom": 10.745, "positions_angstrom": {"Al": [[5.86, 5.49, 2.65], [3.72, 1.96, 1.54], [10.03, 6.63, 0.34], [1.57, 0.48, 9.84], [10.41, 5.72, 3.23]], "Ga": [[4.72, 5.58, 5.31], [4.72, 0.61, 8.36], [5.1, 10.13, 2.87], [6.77, 7.26, 7.51], [2.0, 10.66, 7.05], [2.63, 3.29, 10.29], [0.85, 2.7, 7.59], [3.68, 7.96, 7.39], [3.72, 4.24, 7.51], [3.45, 6.3, 10.1], [9.62, 9.55, 0.32]], "O": [[6.65, 7.08, 2.22], [2.3, 3.6, 8.5], [10.08, 2.49, 0.84], [10.71, 1.87, 3.82], [8.44, 0.16, 10.48], [5.05, 9.63, 4.56], [5.17, 1.11, 2.11], [9.58, 7.3, 3.44], [4.16, 5.64, 3.28], [5.09, 6.99, 6.67], [8.2, 6.32, 6.71], [0.86, 9.94, 8.45], [2.51, 7.22, 8.69], [2.87, 7.31, 0.84], [6.93, 4.05, 2.74], [5.16, 7.52, 10.24], [7.72, 8.44, 4.78], [9.52, 8.77, 7.46], [2.55, 4.92, 0.4], [2.55, 0.35, 5.19], [9.41, 3.86, 9.65], [9.83, 5.53, 5.03], [5.02, 3.89, 6.22], [10.22, 6.46, 9.27], [0.29, 0.04, 0.43], [0.47, 1.07, 6.59], [5.15, 2.48, 8.5], [8.16, 0.3, 5.41], [8.59, 5.53, 0.71], [5.79, 5.2, 0.7], [8.52, 1.36, 7.93], [10.55, 9.4, 5.18], [9.48, 9.8, 2.22], [2.85, 0.89, 8.36], [1.91, 7.9, 3.15], [2.37, 1.63, 0.35], [8.19, 1.59, 2.28], [5.67, 0.8, 6.72], [2.97, 2.66, 2.94], [4.39, 3.0, 0.29], [6.71, 9.75, 1.96], [7.24, 2.63, 0.01], [1.31, 5.27, 3.85], [4.46, 5.13, 9.0], [3.01, 5.59, 6.29], [0.37, 6.01, 1.61], [7.4, 6.49, 9.08], [4.34, 9.43, 8.36], [1.81, 3.23, 5.91], [5.53, 0.22, 10.17], [2.52, 9.77, 10.38], [7.12, 4.06, 8.29], [6.4, 5.72, 4.48], [0.49, 7.0, 6.59], [7.98, 3.1, 5.74], [10.57, 4.25, 7.26], [1.41, 10.48, 2.77], [8.58, 7.99, 0.6], [6.86, 9.04, 7.46], [9.45, 4.25, 3.05], [0.28, 8.23, 0.08], [2.45, 8.9, 6.34], [3.91, 9.48, 1.68], [0.47, 1.76, 9.15]], "Sn": [[1.82, 9.04, 1.36], [8.92, 5.14, 8.27], [6.87, 0.8, 0.96], [2.4, 5.93, 2.25], [6.57, 2.6, 6.98], [1.03, 5.17, 5.88], [8.02, 4.52, 4.48], [4.44, 9.32, 10.44], [8.07, 8.45, 2.78], [6.57, 9.93, 5.76], [10.21, 0.94, 2.19], [8.47, 3.61, 1.43], [9.47, 7.63, 5.61], [1.66, 9.36, 4.48], [6.95, 6.78, 0.23], [5.79, 3.84, 9.9], [0.54, 7.96, 8.43], [9.55, 10.72, 6.76], [9.3, 1.91, 9.71], [1.82, 2.0, 4.34]]}}, "density": {"method": "The volume that VASP's r²SCAN+rVV10 gave after the learned potential's quench.", "known_error": "It was 4% from the measured density (root mean square) in 45 oxide glasses and dense films.", "g_per_cm3": 5.76}, "thermal_conductivity": {"method": "Calculated by the harmonic theory of Allen and Feldman, in r²SCAN+rVV10 without spin, by our plane-wave PAW DFT code. That relaxed the cell's atoms again at its volume, to 0.003 eV/Å, and found its force constants by perturbation theory, at 500 eV and Γ. They were interpolated to 4×4×4 wavevectors, with the long-ranged forces of the Born charges. A mode's diffusivity sums its couplings to the others by the heat flux, and we gave that sum's delta function a Gaussian's standard deviation of 1.2 meV, which is four spacings of the lower half of the modes. The modes have Bose–Einstein statistics, and the structure is frozen at every temperature. Anharmonicity, the long free paths of sound waves, any electrons' heat and a film's interfaces are left out.", "known_error": "It usually reads low, and it failed its check on films. For about 55 bulk oxide glasses at room temperature, it gave a median 0.8 of the measured value, and 0.65 to 1.1 for eight in ten. About a quarter of those were measured as diffusivities, which we multiplied by our own heat capacities. For 19 oxide and nitride films the median was 0.8 too, but that range was 0.5 to 1.6, and it predicted the changes between one laboratory's films no better than assuming none. In–Zn and In–Ga–Zn oxides read 0.45 to 0.75, and no oxide of Hf or Zr could be checked. Other temperatures are nearly unchecked, and the cold values can be much lower still, as Si₃N₄'s was at 100 K.", "at_300_k_w_per_m_k": 0.776, "along_x_y_and_z_at_300_k_w_per_m_k": [0.728, 0.809, 0.789], "by_temperature_w_per_m_k": {"100 K": 0.396, "150 K": 0.541, "200 K": 0.646, "250 K": 0.722, "300 K": 0.776, "400 K": 0.843, "500 K": 0.881, "600 K": 0.904}}, "dielectric_response": {"method": "Perturbation theory in r²SCAN+rVV10 by our DFT code, on a shifted 2×2×2 mesh, with the ions' part from the harmonic modes at Γ. One soft mode can dominate that part in a cell.", "known_error": "These weren't themselves checked against measurements. In 356 oxide cells both constants were a median 2% above those of a method in VASP, whose static constant erred by about 25% against measured oxides. That one was 1.6 to 1.8 times too high for five of nine films with much La or Zr, and only 0.4 to 0.6 of the four highest measured constants, those of Nb₂O₅, SrTa₂O₆, LaLuO₃ and a bismuth borate.", "electronic_dielectric_constant": 3.88, "static_dielectric_constant": 12.8, "mean_born_charges_e": {"Al": 2.92, "Ga": 3.01, "O": -2.0, "Sn": 4.02}}, "run_times": ["r²SCAN+rVV10 relaxation, perturbation theory with a field and Allen–Feldman sums in our DFT code (100 atoms): 562 s on 16 vCPUs (AMD EPYC)."]}